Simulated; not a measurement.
{"formula": "MoMn2P12", "space_group": "C2/c", "property": "relaxed structure and formation energy", "method": {"name": "r²SCAN", "program": "dft", "known_error": "On compounds other than oxides and halides in our tests, it missed measured formation enthalpies by 0.06 eV per atom and volumes by 1.6% on average. Its competing phases and elements may have used any of our builds. Put on one zero, their energies agreed within 0.13 meV per atom in nine of ten, but about one magnetic run in fifty ended in another state."}, "notes": ["A learned potential took the relaxation's first steps, and DFT finished it. No distortion of lower symmetry was looked for, except any that an order of spins or orbitals brings, so the crystal may be unstable against one.", "The hull is built from a list of measured and predicted phases of these elements, in the same method. Most of those were relaxed by a learned potential and then loosely by DFT, which in a few left the potential's cell as it was.", "In our tests the cohesive energies of 22 transition metals missed by 0.4 eV per atom on average, and a compound carries its elements' errors in proportion.", "A label such as P1 counts that element's sites, in the structure's order.", "The formation energy is relative to bcc Mo, antiferromagnetic δ-Mn (lower in r²SCAN than its usual form) and black P (measured enthalpies usually start from red P or else from white P, which lies higher).", "Our list of phases has no other structure of this formula, so none was compared."], "caution": "Some of these results are doubtful; see the notes after them.", "values": {"formation_energy_eV_per_atom": -0.353, "energy_above_hull_meV_per_atom": 11, "cohesive_energy_eV_per_atom": 3.87, "band_gap_eV": 0.25, "gap_is_direct": false, "least_direct_gap_eV": 0.53, "density_g_per_cm3": 4.42, "volume_Å3_per_atom": 14.48, "magnetic_order": "none", "dimensions_of_bonding": 3, "is_polar": false, "nearest_neighbours_Å": {"Mn–P": 2.18, "P–P": 2.19, "Mo–P": 2.48}, "neighbours": {"Mo": "8 P at 2.48 to 2.65 Å [MoP₈ square antiprism]", "Mn": "6 P at 2.18 to 2.29 Å and 1 Mn at 2.86 Å [MnP₆ octahedron, angles 83 to 98°]", "P1, P3 and P4": "2 P at 2.20 to 2.30 Å, 1 Mn at 2.26 to 2.29 Å and 1 Mo at 2.60 to 2.65 Å", "P2": "3 P (1 at 2.21, 1 at 2.28 and 1 at 2.30 Å) and 1 Mo at 2.48 Å", "P5": "2 Mn at 2.18 and 2.20 Å and 2 P at 2.20 and 2.21 Å", "P6": "3 P (1 at 2.19, 1 at 2.21 and 1 at 2.22 Å) and 1 Mn at 2.21 Å"}, "lowest_mixture_of_other_formulas": [{"formula": "MnP4", "space_group": "P-1", "share_of_atoms": 0.667, "formation_energy_eV_per_atom": -0.347, "structure_is_from": "the Materials Project"}, {"formula": "MoP4", "space_group": "C2/c", "share_of_atoms": 0.333, "formation_energy_eV_per_atom": -0.396, "structure_is_from": "the Materials Project"}], "energy_above_that_mixture_meV_per_atom": 11}, "structure": {"cell": {"a": 15.977, "b": 5.72, "c": 10.572, "beta": 115.95}, "sites": [["Mo", "4e", 0, 0.1952, 0.25], ["Mn", "8f", 0.1806, 0.3093, 0.0458], ["P", "8f", 0.0332, 0.4548, 0.9266], ["P", "8f", 0.0616, 0.1399, 0.6668], ["P", "8f", 0.1165, 0.0518, 0.5046], ["P", "8f", 0.1532, 0.325, 0.241], ["P", "8f", 0.1781, 0.3239, 0.8366], ["P", "8f", 0.2271, 0.323, 0.5751]], "relaxed_in": "r²SCAN", "before_relaxation": {"source": "a calculated one from the Materials Project", "space_group": "C2/c", "cell": {"a": 15.96, "b": 5.713, "c": 10.559, "beta": 115.95}, "sites": [["Mo", "4e", 0, 0.1949, 0.25], ["Mn", "8f", 0.1806, 0.3092, 0.046], ["P", "8f", 0.033, 0.4545, 0.9268], ["P", "8f", 0.0618, 0.1406, 0.6668], ["P", "8f", 0.1167, 0.0522, 0.5048], ["P", "8f", 0.1535, 0.3251, 0.2414], ["P", "8f", 0.178, 0.3243, 0.8365], ["P", "8f", 0.2271, 0.3227, 0.575]]}}, "notes_on_the_results": {"notes": ["With a gap as narrow as this crystal's, r²SCAN can put the wrong valley lowest, as it does in Ge.", "Through its 8 P, Mo shares corners with 6 Mn. Through its 6 P, Mn shares an edge with 1 Mn, and corners with 3 Mo.", "The relaxed crystal is itself among the listed phases, one from the Materials Project, and the Materials Project or the COD lists a sample in its space group.", "No lower state came from starting with parallel or opposed spins.", "The band gap is indirect, from Γ to the zone-boundary point k = (0.5, 0.5, −0.5). The least direct gap lies at the zone-boundary point k = (0.5, 0.5, 0). Here k is in the reciprocal axes of the conventional cell.", "In r²SCAN, a gap as narrow as this crystal's is often half the real one, or less."]}, "run_times": {"relaxation_and_ground_state": ["The learned potential PET-OMat, first guess at the structure, which DFT may not use (30 atoms): 12 s on 4 vCPUs (AMD EPYC).", "r²SCAN single point, 21 runs: from 6 s (30 atoms, 48 k-points, light settings) to 1.7 min (60 atoms, 60 k-points, spin-polarised, light settings) on 16 vCPUs (AMD EPYC), summing to 9.8 min.", "r²SCAN relaxation, 5 runs (30 atoms): from 17 s (50 k-points, 7 steps) to 80 s (45 k-points, spin-polarised, 9 steps) on 16 vCPUs (AMD EPYC), summing to 5.4 min.", "r²SCAN single point with band energies, 3 runs (30 atoms, 60 k-points): from 11 s (bands at 15 k-points) to 17 s (bands at 46 k-points) on 16 vCPUs (AMD EPYC), summing to 44 s.", "Together these used 4.3 vCPU-hours."]}}